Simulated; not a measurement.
{"formula": "Mn2RhSe4", "space_group": "C2/m", "property": "relaxed structure and formation energy", "method": {"name": "r²SCAN", "program": "dft", "known_error": "On magnetic metals in our tests, it missed measured formation enthalpies by 0.08 eV per atom and volumes by 2% on average. Its competing phases and elements may have used any of our builds. Put on one zero, their energies agreed within 0.13 meV per atom in nine of ten, but about one magnetic run in fifty ended in another state."}, "notes": ["A learned potential took the relaxation's first steps, and DFT finished it. No distortion of lower symmetry was looked for, except any that an order of spins or orbitals brings, so the crystal may be unstable against one.", "The hull is built from a list of measured and predicted phases of these elements, in the same method. Most of those were relaxed by a learned potential and then loosely by DFT, which in a few left the potential's cell as it was.", "In our tests the cohesive energies of 22 transition metals missed by 0.4 eV per atom on average, and a compound carries its elements' errors in proportion.", "The states at the Fermi level are averaged over about 0.1 eV.", "A label such as Se1 counts that element's sites, in the structure's order.", "Our list of phases has no other structure of this formula, so none was compared.", "Without a U, r²SCAN can turn an insulating sulfide or selenide with moments into a metal, as r²SCAN did GaV₄S₈ in our tests, though most such metals had no gap in HSE06 either.", "r²SCAN can give a metal moments that are too large, or that the real one lacks, and can choose the wrong order."], "values": {"formation_energy_eV_per_atom": -0.683, "energy_above_hull_meV_per_atom": 76, "cohesive_energy_eV_per_atom": 3.83, "band_gap_eV": 0.0, "states_at_fermi_level_per_eV_per_atom": 0.29, "unenhanced_sommerfeld_coefficient_mJ_per_K2_per_mol_of_atoms": 0.69, "density_g_per_cm3": 6.45, "volume_Å3_per_atom": 19.43, "magnetic_order": "antiferromagnetic", "kind_of_order_is_decided_in_this_method": true, "net_moment_μB_per_formula_unit": 0.0, "dimensions_of_bonding": 3, "is_polar": false, "nearest_neighbours_Å": {"Mn–Se": 2.49, "Rh–Se": 2.52}, "neighbours": {"Mn": "6 Se at 2.49 to 2.73 Å and 1 Rh at 3.04 Å [MnSe₆ octahedron, angles 79 to 97°]", "Rh": "6 Se (2 at 2.52 and 4 at 2.56 Å) and 2 Mn at 3.04 Å [RhSe₆ octahedron, angles 85 to 95°]", "Se1": "3 Mn (1 at 2.49 and 2 at 2.55 Å) and 1 Rh at 2.52 Å", "Se2": "2 Rh at 2.56 Å and 3 Mn (1 at 2.63 and 2 at 2.73 Å)"}, "shortest_distances_of_other_pairs_Å": {"Mn–Mn": 3.33, "Rh–Rh": 3.76}, "lowest_mixture_of_other_formulas": [{"formula": "MnSe", "space_group": "F-43m", "share_of_atoms": 0.571, "formation_energy_eV_per_atom": -0.94, "structure_is_from": "the Materials Project"}, {"formula": "RhSe2", "space_group": "Pnma", "share_of_atoms": 0.429, "formation_energy_eV_per_atom": -0.517, "structure_is_from": "the Materials Project"}], "energy_above_that_mixture_meV_per_atom": 76}, "structure": {"cell": {"a": 12.605, "b": 3.763, "c": 6.393, "beta": 116.24}, "sites": [["Mn", "4i", 0.2658, 0, 0.3005], ["Rh", "2a", 0, 0, 0], ["Se", "4i", 0.1092, 0, 0.4381], ["Se", "4i", 0.367, 0, 0.0178]], "relaxed_in": "r²SCAN", "before_relaxation": {"source": "a calculated one from the Alexandria database", "space_group": "C2/m", "cell": {"a": 12.755, "b": 3.676, "c": 6.288, "beta": 117}, "sites": [["Mn", "4i", 0.2588, 0, 0.287], ["Rh", "2a", 0, 0, 0], ["Se", "4i", 0.114, 0, 0.4546], ["Se", "4i", 0.3633, 0, 0.02]]}}, "notes_on_the_results": {"notes": ["Through its 6 Se, Mn shares a face with 1 Rh, edges with 6 Mn, and corners with 6 Rh. Through its 6 Se, Rh shares faces with 2 Mn, edges with 2 Rh, and corners with 12 Mn.", "The formation energy is relative to antiferromagnetic δ-Mn (lower in r²SCAN than its usual form), fcc Rh and trigonal Se.", "The MnSe in the mixture lies 40 meV per atom below its usual form, which is in space group Fm-3m (COD 1541251).", "The relaxed crystal is itself among the listed phases, one from Alexandria.", "It has no gap, as the valence and conduction bands overlap, by at least 0.47 eV."]}, "run_times": {"relaxation_and_ground_state": ["The learned potential PET-OMat, first guess at the structure, which DFT may not use (7 atoms): 17 s on 4 vCPUs (Intel Xeon).", "r²SCAN single point, 19 runs (spin-polarised): from 7 s (7 atoms, 64 k-points) to 2.0 min (14 atoms, 432 k-points) on 4 vCPUs, summing to 11 min.", "r²SCAN single point (14 atoms, 144 k-points, spin-polarised, light settings): 3 s on one H100 GPU.", "r²SCAN relaxation, 3 runs (spin-polarised): from 46 s (7 atoms, 288 k-points, 8 steps) to 2.5 min (14 atoms, 160 k-points, 6 steps) on 4 vCPUs, summing to 4.0 min.", "r²SCAN single point with band energies, 3 runs (14 atoms, 432 k-points, spin-polarised): from 21 s (bands at 11 k-points) to 65 s (bands at 239 k-points) on 16 vCPUs, summing to 2.1 min.", "Together these used 96 vCPU-minutes and 3 s of an H100."]}}